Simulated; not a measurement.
{"formula": "Na3Ce2NpSe6", "space_group": "C2/m", "property": "effective masses", "method": {"name": "r²SCAN+rVV10 without spin–orbit coupling or phonons, as the bare bands' conductivity masses, averaged over each edge's carriers at 300 K", "program": "The DFT code and BoltzTraP2 26.3.1"}, "notes": ["A carrier's mass is the harmonic mean over directions.", "The distance to the next band is the least at one k-point, among the states within 0.1 eV of the edge.", "A density-of-states mass is that of one band with both spins which would hold as many carriers.", "The moments are held in their order, which a real crystal may have lost at 300 K. Another order, even of nearly the same energy, can halve or double a heavy mass.", "Values are capped at 50 mₑ. A heavier mass is only rough, and the interpolation's noise can make it far too light.", "In reality an actinide's 5f bands are much changed by spin–orbit coupling and by correlation, which are left out, so the figures for any edge that is made of them are only a rough guide.", "Coordinates of k are in the reciprocal axes of the conventional cell.", "The remaining notes are on the crystal's structure and ground state.", "r²SCAN leaves the 4f electron of trivalent Ce at the Fermi level, which can make an insulator a metal. A partly filled 4f shell has several states in r²SCAN, and a calculation can end in one that is up to 0.1 eV per atom above the lowest.", "A partly filled 5f shell has several states in r²SCAN, and a calculation can end in one that is up to 0.1 eV per atom above the lowest, with another gap and another ranking of the magnetic orders.", "The ground state's moments on neptunium are the spins alone, without the orbital moments that spin–orbit coupling brings. The real moments on neptunium, and their order, may be quite different, or they may vanish.", "r²SCAN puts the filled 5f levels of neptunium too high and the empty ones too low, so the real gap may be much wider than r²SCAN's.", "r²SCAN+rVV10 can choose the wrong magnetic order, or give one to a crystal that really has none."], "caution": "Some of these results are doubtful; see the notes after them.", "structure": {"cell": {"a": 7.406, "b": 12.854, "c": 7.272, "beta": 109.95}, "sites": [["Na", "2a", 0, 0, 0], ["Na", "4g", 0, 0.3331, 0], ["Ce", "4h", 0, 0.1666, 0.5], ["Np", "2d", 0, 0.5, 0.5], ["Se", "4i", 0.2497, 0, 0.7396], ["Se", "8j", 0.2445, 0.3349, 0.7395]], "relaxed_in": "r²SCAN+rVV10", "starting_structure": "a calculated one from the Alexandria database"}, "values": {"electron_mass_mₑ": 1.0, "electron_masses_by_direction_mₑ": {"at 4° from c": 0.93, "across that direction": 1.1}, "electron_density_of_states_mass_mₑ": 1.1, "effective_density_of_conduction_states_at_300_K_per_cm3": 2.9e+19, "conduction_bottom_at": "zone-boundary point k = (0.5, 0.5, −0.5)", "distance_to_the_next_conduction_band_of_its_spin_eV": 0.08, "distance_to_the_conduction_bottom_of_the_other_spin_eV": 0.32, "hole_mass_mₑ": "over 50", "hole_masses_by_direction_mₑ": {"along a": "over 50", "along b": "over 50", "normal to the ab plane": "over 50"}, "hole_density_of_states_mass_mₑ": 17, "effective_density_of_valence_states_at_300_K_per_cm3": 1.8e+21, "valence_top_at": "zone-boundary point k = (0, 0, 0.5)", "distance_to_the_next_valence_band_of_its_spin_eV": 0.0, "distance_to_the_valence_top_of_the_other_spin_eV": 1.67}, "ground_state": {"method": "r²SCAN+rVV10", "program": "dft", "energy_above_hull_meV_per_atom": 0, "magnetic_order": "ferromagnetic", "kind_of_order_is_decided_in_this_method": false}, "notes_on_the_results": {"notes": ["Holes, whose edge lies at the zone-boundary point k = (0, 0, 0.5): 57 mₑ along a, 57 along b and 990 normal to the ab plane, with a harmonic mean of 83. Their density-of-states mass, that of one band with both spins which would hold as many carriers as all their valleys do, is 17.3 mₑ. At the edge's own wavevector, the next band of its spin lies 0.09 eV lower. Among the states within 0.1 eV of the edge, that vertical distance falls to zero. The other spin's edge lies about 1.67 eV lower.", "HSE06 puts the valence top at Γ, so the holes' masses may differ from these.", "The gap of these bands, 0.75 eV, is well under HSE06's, 1.93, so their edges may be other states than the real ones, or have other shapes.", "The conduction band may be cerium's 4f, which r²SCAN misplaces.", "The remaining notes are on the crystal's structure and ground state.", "The magnetic order is undecided, since the runs disagree on how the lowest states rank.", "The magnetic order is in doubt, since the runs that ranked the orders may have filled the orbitals differently."], "on_the_method": {"known_error": "We have no test on magnets or on bands as narrow as its holes', whose masses depend strongly on the functional, and whose real carriers often hop as small polarons."}}, "run_times": {"this_property": ["r²SCAN+rVV10 single point with band energies, 6 runs (12 atoms, 5×5×5 k-mesh, spin-polarised): from 2.2 min (bands at 55 k-points) to 3.2 min (bands at 209 k-points) on 16 vCPUs, summing to 16 min.", "BoltzTraP2, band interpolation and Boltzmann transport (12 atoms, 14 bands, 480 irreducible k-points): 8 s on 4 vCPUs (Intel Xeon).", "Together these used 4.2 vCPU-hours."]}}